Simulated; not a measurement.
{"formula": "RuAu3Zn6", "space_group": "P2_1/m", "property": "orbital make-up of the electronic states", "method": {"name": "r²SCAN, with Löwdin's projections of the states", "program": "our DFT code", "known_error": "In our tests on 61 crystals, our DFT code and VASP agreed within 0.05 eV on a centre and 1 point on a share nine times in ten, but another choice of orbitals often changes a share by 10 to 60% of itself, and typically moves a centre by 0.1 eV, or by 0.3 for an early metal's d and 0.7 for a metal's p."}, "notes": ["Our DFT code projects the states on free atoms' orbitals, made orthogonal by Löwdin's method, and our own script averages over energy, so counts and shares are approximate.", "A shell's centre is the mean energy of the middle 80% of its filled states, over all its element's atoms, and its marks are the means around their 10% and 90% points. Its count includes its share of the bonds, so a formally empty shell has one too.", "In our tests against measurement (in arXiv:1505.05245 and arXiv:2007.11150), r²SCAN put the d states of Zn and Cd 1.6 to 3.2 eV too high.", "Energies are from the Fermi level, and states are counted down to −12 eV, or −17 for Zn 3d. A shell may have gaps between its marks, so its centre is a mean and needn't be a level. Weight in a distant band can pull a mark far out, and the centre too.", "Densities of states are of both spins, and are converged to about 5%, except beside narrow peaks and in dips. Those at the Fermi level are averaged over about 0.1 eV, so beside a steep edge they take in its tail.", "These states are calculated without spin–orbit coupling, which would split Au 5d."], "caution": "Some of these results are doubtful; see the notes after them.", "values": {"filled_shells": {"Ru 4d": {"electrons_per_atom": 8.0, "centre_eV": -1.92, "lower_mark_eV": -5.1, "upper_mark_eV": -0.7}, "Au 5d": {"electrons_per_atom": 9.8, "centre_eV": -5.19, "lower_mark_eV": -7.2, "upper_mark_eV": -3.6}, "Zn 3d": {"electrons_per_atom": 10.0, "centre_eV": -7.69, "lower_mark_eV": -8.3, "upper_mark_eV": -6.8}}, "states_at_the_fermi_level_per_eV_per_atom": 0.31, "mean_states_per_eV_per_atom_in_ranges_from_the_fermi_level": {"−1.5 to 0 eV": 0.45, "−0.3 to 0 eV": 0.33, "0 to 0.3 eV": 0.27, "0 to 1.5 eV": 0.28}, "shares_at_the_fermi_level_percent": {"Ru 4d": 27, "Au 5d": 7, "Zn 3d": 1, "the rest": 64}, "states_at_the_fermi_level_per_eV_per_atom_of_its_element": {"Ru 4d": 0.84, "Au 5d": 0.071, "Zn 3d": 0.007}}, "structure": {"cell": {"a": 7.4, "b": 4.387, "c": 9.775, "beta": 110.4}, "sites": [["Ru", "2e", 0.1847, 0.25, 0.1214], ["Au", "2e", 0.3861, 0.25, 0.9141], ["Au", "2e", 0.7686, 0.25, 0.5239], ["Au", "2e", 0.9823, 0.25, 0.3249], ["Zn", "2e", 0.1979, 0.25, 0.6263], ["Zn", "2e", 0.3846, 0.25, 0.4102], ["Zn", "2e", 0.5691, 0.25, 0.2246], ["Zn", "2e", 0.6211, 0.25, 0.7495], ["Zn", "2e", 0.8051, 0.25, 0.0314], ["Zn", "2e", 0.9953, 0.25, 0.8359]], "relaxed_in": "r²SCAN", "starting_structure": "a calculated one from the Alexandria database"}, "ground_state": {"method": "r²SCAN", "program": "our DFT code", "energy_above_hull_meV_per_atom": 37, "magnetic_order": "none"}, "notes_on_the_results": {"notes": ["Within 1.5 eV of the Fermi level the density of states, per eV and atom and averaged over about 0.1 eV, is highest (0.70) at −1.20 eV. It stays above half of that from −2.93 to −0.58 eV, which reaches beyond those 1.5 eV. Within 1.5 eV of the Fermi level it is lowest (0.23) at +0.30 eV.", "The rest of the states lies in shells that aren't named, such as most elements' outer s, or in no orbital, as between the atoms. At the Fermi level it is so large that the named shells are a poor description. Most metals' empty p shells aren't projected on, so their neighbours' counts and shares take in part of that weight."]}, "run_times": {"this_property": ["Our DFT code, r²SCAN single point with density of states (20 atoms, 160 k-points, 1,050-point k-mesh for the density of states): 2.6 min on 16 vCPUs (Intel Xeon)."]}}